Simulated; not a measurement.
{"formula": "SrYPt2", "space_group": "P4/mmm", "property": "Bader charges", "method": {"name": "r²SCAN, with Bader's analysis of the density", "program": "our DFT code", "known_error": "In our tests on over 100 crystals, our DFT code's and VASP's mean charges of an element differed by 0.01 e in the median, and by about 0.3 e at most, in perchlorates, where our DFT code's match a calculation with all the electrons."}, "notes": ["A Bader charge is not an oxidation state: in a salt it's usually smaller, and in an alloy it also counts how the atoms share the space.", "Our own script averages the atoms' charges, and gives any maximum of the density on a bond between two like atoms of a non-metal or metalloid to those atoms.", "Electrons between the atoms, as in an electride, count as an atom's unless the density has a maximum there.", "The values leave out spin–orbit coupling."], "values": {"mean_charges_e": {"Sr": 1.34, "Y": 1.76, "Pt": -1.55}, "mean_basin_volumes_Å3": {"Sr": 18.3, "Y": 14.1, "Pt": 29.6}}, "structure": {"cell": {"a": 3.546, "c": 7.288}, "sites": [["Sr", "1a", 0, 0, 0], ["Y", "1b", 0, 0, 0.5], ["Pt", "2h", 0.5, 0.5, 0.2875]], "relaxed_in": "r²SCAN", "starting_structure": "a calculated one from the Alexandria database"}, "ground_state": {"method": "r²SCAN", "program": "our DFT code", "energy_above_hull_meV_per_atom": 41, "magnetic_order": "none"}, "notes_on_the_results": {"notes": ["The remaining notes are on the crystal's structure and ground state.", "Another structure of this formula, one built by analogy with a form of LuYPt₂, in space group Pmn2_1, lies 34 meV per atom below the crystal."]}, "run_times": {"this_property": ["Our DFT code, r²SCAN single point with Bader charges (4 atoms, 2,366 k-points): 14 s on 4 vCPUs (AMD EPYC)."]}}